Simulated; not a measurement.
{"formula": "Y3VO5(OH)3", "space_group": "P2_1/m", "property": "refractive index and optical absorption", "method": {"name": "r²SCAN+U by independent particles, moved to HSE06's gap, without excitons, local fields, phonons or spin–orbit coupling", "program": "dft", "known_error": "We have no test on magnets, and in our tests on 54 other crystals with direct gaps over 1.2 eV, it missed the refractive index measured below the gap by 3% on average."}, "notes": ["In a magnet one shift for all transitions is crude, and those within an ion's own shell, which colour many such crystals, are missing.", "The onsets share the error of HSE06's gap. In our tests on seven magnetic oxides of Ti or V, HSE06's gap was 0.9 to 2.2 eV wider than the measured one.", "Coordinates of k are in the reciprocal axes of the conventional cell.", "The remaining notes are on the crystal's structure and ground state.", "r²SCAN+U can choose the wrong magnetic order, or give one to a crystal that really has none.", "A U can give moments to a compound with one d electron that really has none, as it does the metal SrVO₃, and VO₂, whose ions really pair."], "caution": "Some of these results are doubtful; see the notes after them.", "values": {"refractive_index_at_long_wavelengths": 1.88, "electronic_permittivity": 3.52, "refractive_index_at_589_nm": 1.9, "refractive_index_at_589_nm_by_polarisation": {"along b": 1.89, "at 12° from a": 1.9, "at 27° from c": 1.92}, "birefringence_at_long_wavelengths": 0.033, "birefringence_at_589_nm": 0.035, "abbe_number": 45, "onset_of_direct_absorption_at_1_per_μm_eV": 3.74, "onset_above_band_gap_eV": 0.15, "onset_of_direct_absorption_at_10_per_μm_eV": 6.18, "direct_absorption_at_589_nm_per_μm": 0, "efficiency_of_an_ideal_solar_cell_0.5_μm_thick_by_direct_absorption_percent": 0.4}, "structure": {"cell": {"a": 5.538, "b": 10.292, "c": 5.908, "beta": 105.21}, "sites": [["Y", "2e", 0.229, 0.25, 0.2035], ["Y", "4f", 0.3145, 0.0394, 0.6949], ["V", "2e", 0.8125, 0.25, 0.5399], ["O", "2e", 0.4309, 0.25, 0.894], ["O", "2e", 0.9309, 0.25, 0.8361], ["O", "4f", 0.004, 0.6251, 0.5971], ["O", "4f", 0.2715, 0.02, 0.0639], ["O", "4f", 0.4589, 0.6303, 0.5395], ["H", "2e", 0.6104, 0.25, 0.9139], ["H", "4f", 0.1569, 0.5451, 0.0907]], "relaxed_in": "r²SCAN+U (U = 1 eV on V)", "starting_structure": "a calculated one from the Materials Project"}, "ground_state": {"method": "r²SCAN+U", "program": "dft", "energy_above_hull_meV_per_atom": 0, "magnetic_order": "ferromagnetic", "kind_of_order_is_decided_in_this_method": false}, "notes_on_the_results": {"notes": ["Every transition is moved up by 1.65 eV, which makes the least direct gap 3.62 eV, as in HSE06. That is also its band gap, to within 0.02 eV.", "The transition across r²SCAN+U's least direct gap, at a point near k = (0.4, 0, −0.06), is forbidden or nearly so: its Kane energy 2|p|²/m is under 0.01 eV. No transition at that point up to 3.0 eV higher has a mean Kane energy of 1 eV.", "Some polarisation reaches 1 per μm at 3.71 eV, but from 4.63 to 5.70 eV none does, and only at 5.79 eV do they all. The first polarisation lies at 44° from a and the last at 32° from c, 86° apart. In between, the strongest absorption falls back to 0.00 per μm, at 4.85 eV.", "Up to 11 eV, the mean ε₂, smoothed, has peaks of 0.12 at 4.5 eV and 3.6 at 8.6 eV.", "A weaker band lies below the main absorption, and the onset at 1 per μm may be either's.", "The remaining notes are on the crystal's structure and ground state.", "The magnetic order is undecided, since the lowest states are too close to rank with confidence.", "The gap depends on the order: in r²SCAN+U and on the same k-points, another state, with opposed spins and no net moment, has a gap that is 0.07 eV wider."]}, "run_times": {"this_property": ["HSE06 single point with band energies (30 atoms, 20 k-points, bands at 7 k-points, spin-polarised): 61 s on 16 vCPUs (AMD EPYC).", "r²SCAN+U single point with independent-particle optics, 2 runs (30 atoms, 126 k-points, spin-polarised): 54 s (1 k-point for the optics, 80 empty bands) and 29 min (117 empty bands) on 16 vCPUs (AMD EPYC).", "Together these used 8.1 vCPU-hours."]}}